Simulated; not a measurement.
{"formula": "TbNi(SO4)(OH)3", "space_group": "P2_12_12_1", "property": "electronic permittivity and Born charges", "method": {"name": "HSE06 perturbation theory, with the ions held, on the structure from r²SCAN+U (U = 2.4 eV on Ni), in its magnetic order", "program": "our DFT code", "known_error": "In our tests of HSE06 on 15 magnetic insulators, beside four in which it gave no value or didn't finish, the electronic permittivity was typically 6% from the measured one, and no crystal's mean error was much over 10%, except in two compounds of Eu, whose values were 20 and 51% too high, but no tested crystal was molecular or hydrogen-bonded or had 4f in the core."}, "notes": ["The indices and the reflectance, at normal incidence, hold well below the gap and above the vibrations, and the polarisability is by Clausius and Mossotti's relation. A single permittivity is a mean over directions, and the single index and the reflectance follow from the mean electronic permittivity. The principal indices are listed lowest first, and the birefringence is their spread.", "Tensors have x along a and y in the plane of a and b, and a Born tensor is that of the atom at its site's listed position, with a row for each direction of the field. An element's sites are numbered in the structure's order.", "The structure's stability wasn't tested in HSE06.", "The remaining notes are on the crystal's structure and ground state.", "A real form can lie above another if it is made at high pressure or temperature. DFT can also misrank two forms, as r²SCAN puts rutile above anatase, and hcp Co above bcc.", "Tb is calculated as trivalent, with its 4f electrons held in the core, so their moment and levels are left out. Its PAW file is pslibrary's, regenerated with an added f projector that was set by agreement with VASP.", "Tb's filled 4f level can really lie above the anions' bands, and narrow the gap greatly.", "In our tests on oxides of divalent Mn or Ni, the gap in r²SCAN with a U was mostly too narrow, by up to 1.8 eV.", "r²SCAN+U can choose the wrong magnetic order, or give one to a crystal that really has none."], "caution": "The crystal's structure or ground state is in some doubt; see the notes after the results.", "structure": {"cell": {"a": 6.19, "b": 6.52, "c": 13.316}, "sites": [["Tb", "4a", 0.2249, 0.1868, 0.4231], ["Ni", "4a", 0.0352, 0.2573, 0.9951], ["H", "4a", 0.0507, 0.0393, 0.6192], ["H", "4a", 0.0869, 0.9612, 0.1013], ["H", "4a", 0.1989, 0.7511, 0.3481], ["S", "4a", 0.2201, 0.525, 0.6823], ["O", "4a", -0.002, 0.9389, 0.8059], ["O", "4a", 0.0068, 0.562, 0.9474], ["O", "4a", 0.0244, 0.9541, 0.035], ["O", "4a", 0.1327, 0.6353, 0.1449], ["O", "4a", 0.1984, 0.3971, 0.2785], ["O", "4a", 0.2067, 0.8271, 0.4099], ["O", "4a", 0.2166, 0.6986, 0.6077]], "relaxed_in": "r²SCAN+U (U = 2.4 eV on Ni)", "starting_structure": "a measured one from the Crystallography Open Database"}, "values": {"electronic_permittivity": 2.8, "refractive_index": 1.67, "principal_refractive_indices": [1.654, 1.679, 1.684], "birefringence": 0.031, "reflectance_below_the_gap": 0.063, "electronic_polarisability_Å3_per_formula_unit": 12.0, "electronic_permittivity_tensor": [[2.82, 0, 0], [0, 2.84, 0], [0, 0, 2.73]], "born_charges_e": [{"site": "Tb", "mean": 3.83, "tensor": [[4.06, -0.04, -0.22], [0.11, 3.97, -0.04], [0.08, -0.36, 3.47]]}, {"site": "Ni", "mean": 2.0, "tensor": [[2.13, -0.04, -0.03], [0.03, 2.14, 0.12], [0.21, 0.05, 1.74]]}, {"site": "H1", "mean": 0.39, "tensor": [[0.34, 0, -0.09], [-0.01, 0.44, 0.01], [-0.08, 0, 0.38]]}, {"site": "H2", "mean": 0.42, "tensor": [[0.41, -0.02, -0.08], [0, 0.5, -0.04], [-0.09, -0.06, 0.34]]}, {"site": "H3", "mean": 0.38, "tensor": [[0.34, -0.01, -0.01], [-0.02, 0.39, 0.07], [-0.01, 0.08, 0.39]]}, {"site": "S", "mean": 3.88, "tensor": [[3.66, -0.2, -0.23], [0.1, 3.67, 0.09], [0.21, -0.02, 4.31]]}, {"site": "O1", "mean": -1.58, "tensor": [[-2.25, 0.58, -0.13], [0.59, -1.22, 0.1], [-0.14, 0.04, -1.26]]}, {"site": "O2", "mean": -1.48, "tensor": [[-1.42, -0.15, 0.32], [-0.17, -1.85, 0.12], [0.32, 0.06, -1.18]]}, {"site": "O3", "mean": -1.5, "tensor": [[-1.46, -0.1, 0.37], [-0.17, -1.9, 0.12], [0.36, 0.11, -1.14]]}, {"site": "O4", "mean": -1.64, "tensor": [[-1.95, 0.71, -0.49], [0.68, -1.67, 0.43], [-0.41, 0.35, -1.32]]}, {"site": "O5", "mean": -1.72, "tensor": [[-1.07, -0.09, 0.3], [-0.16, -1.35, 0.7], [0.45, 0.77, -2.73]]}, {"site": "O6", "mean": -1.34, "tensor": [[-1.49, -0.01, 0.04], [0.01, -1.46, 0.08], [-0.01, 0.08, -1.08]]}, {"site": "O7", "mean": -1.63, "tensor": [[-1.3, 0.09, 0.02], [0.01, -1.66, 0.81], [-0.03, 0.88, -1.93]]}]}, "ground_state": {"method": "r²SCAN+U", "program": "our DFT code", "energy_above_hull_meV_per_atom": 8, "magnetic_order_without_4f_moments": "ferromagnetic", "kind_of_order_is_decided_in_this_method": false}, "notes_on_the_results": {"notes": ["The remaining notes are on the crystal's structure and ground state.", "The crystal lies 8 meV per atom above another structure of this formula, a measured one (COD 1508439) in space group Pnma.", "The magnetic order is undecided, since the lowest states are too close to rank with confidence."]}, "run_times": {"this_property": ["Our DFT code, HSE06 single point (52 atoms, 8 k-points, spin-polarised): 11 min on 16 vCPUs (Intel Xeon).", "Our DFT code, HSE06 DFPT permittivity and Born charges with their ground state (52 atoms, 8 k-points, spin-polarised): 49 min on 32 vCPUs (Intel Xeon).", "Together these used 29 vCPU-hours."]}}